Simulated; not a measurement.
{"formula": "SrGeO3", "space_group": "Pm-3m", "property": "refractive index and optical absorption", "method": {"name": "r²SCAN by independent particles, moved to HSE06's gap, without excitons, local fields, phonons or spin–orbit coupling", "program": "dft", "known_error": "In our tests on 54 crystals with direct gaps over 1.2 eV, it missed the refractive index measured below the gap by 3% on average, while Abbe numbers were about a quarter too high, and absorption near the edge was often only half the measured."}, "notes": ["The onsets share the error of HSE06's gap. In our tests on 31 oxides and halides of Zn, Cd, Ga, In, Ge, Sn or Sb, HSE06's gap was nearly always narrower than the measured one, by 0.55 eV on average.", "The remaining notes are on the crystal's structure and ground state.", "The measured crystal that matches it was made under high pressure, and may be only metastable at normal pressure.", "A real form can lie above another if it is made at high pressure or temperature. DFT can also misrank two forms, as r²SCAN puts rutile above anatase, and hcp Co above bcc."], "caution": "Some of these results are doubtful; see the notes after them.", "structure": {"cell": {"a": 3.803}, "sites": [["Sr", "1a", 0, 0, 0], ["Ge", "1b", 0.5, 0.5, 0.5], ["O", "3c", 0, 0.5, 0.5]], "relaxed_in": "r²SCAN", "starting_structure": "a measured one from the Crystallography Open Database"}, "values": {"refractive_index_at_long_wavelengths": 1.98, "electronic_permittivity": 3.91, "refractive_index_at_589_nm": 2.04, "abbe_number": null, "onset_of_direct_absorption_at_1_per_μm_eV": 2.75, "onset_above_band_gap_eV": 0.74, "onset_of_direct_absorption_at_10_per_μm_eV": 5.68, "direct_absorption_at_589_nm_per_μm": 0, "efficiency_of_an_ideal_solar_cell_0.5_μm_thick_by_direct_absorption_percent": 5.4}, "ground_state": {"method": "r²SCAN", "program": "dft", "energy_above_hull_meV_per_atom": 84, "magnetic_order": "none"}, "notes_on_the_results": {"notes": ["Every transition is moved up by 1.02 eV, which makes the least direct gap 2.73 eV, as in HSE06. The band gap in HSE06 is 2.01 eV, and without phonons nothing is absorbed between the two.", "The transition across r²SCAN's least direct gap, at Γ, is allowed: its Kane energy 2|p|²/m is 5.3 eV, as a mean over polarisations. That is summed over the 3 transitions within about 0.03 eV of the lowest.", "The index rises by 0.0719 from 656 to 486 nm, for an Abbe number of 14.4, which doesn't count, since the crystal absorbs at or near those wavelengths.", "Sunlight (AM1.5G) offers 14.3 mA/cm² above the band gap of 2.01 eV, of which a film 500 nm thick on a mirror, with no reflection at its front, absorbs 3.5. With only the radiative loss of a perfect absorber with that gap, a film's efficiency would be 5.4%. That counts only direct absorption. With so indirect a gap a real film also absorbs with a phonon's help, as silicon does, and could be far more efficient.", "The remaining notes are on the crystal's structure and ground state.", "The crystal lies 84 meV per atom above another structure of this formula, a measured one (COD 1530475) in space group P-1.", "At its size, the gap in r²SCAN is typically 20 to 40% too narrow, by our tests, and can be under half the real one."]}, "run_times": {"this_property": ["HSE06 single point (5 atoms, 256 k-points): 4 s on 16 vCPUs (AMD EPYC).", "r²SCAN single point with independent-particle optics, 2 runs (5 atoms, 9×9×9 k-mesh): 3 s (1 k-point for the optics, 13 empty bands) and 8 s (19 empty bands) on 4 vCPUs (AMD EPYC).", "Together these used 1.8 vCPU-minutes."]}}